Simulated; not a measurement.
{"formula": "Tl2CuF8", "space_group": "C2/m", "property": "a calculation that gave no result", "of": {"calculation": "magnetocrystalline anisotropy", "settings": {"functional": "r2SCAN", "self-consistent": false}}, "method": {"name": "magnetocrystalline anisotropy, for the crystal as relaxed in r²SCAN+U (U = 3 eV on Cu)", "program": "dft"}, "notes": ["The remaining notes are on the crystal's structure and ground state.", "In our tests on five chlorides and bromides, the gap in r²SCAN with a U was up to 1.5 eV too narrow. We have tested no fluoride, whose gap may be several eV too narrow.", "r²SCAN+U can choose the wrong magnetic order, or give one to a crystal that really has none.", "Where Cu is beyond divalent, the gap and the moments can be false: r²SCAN with a U gave both to LaCuO₃, whose films are paramagnetic metals (Wang et al., arXiv:2504.07369, 2025)."], "structure": {"cell": {"a": 9.128, "b": 6.887, "c": 4.775, "beta": 105.59}, "sites": [["Tl", "4i", 0.3235, 0, 0.5979], ["Cu", "2a", 0, 0, 0], ["F", "4i", 0.1242, 0, 0.75], ["F", "4i", 0.4273, 0, 0.2215], ["F", "8j", 0.152, 0.1947, 0.2622]], "relaxed_in": "r²SCAN+U (U = 3 eV on Cu)", "starting_structure": "a calculated one from the Alexandria database"}, "ground_state": {"method": "r²SCAN+U", "program": "dft", "energy_above_hull_meV_per_atom": 19, "magnetic_order": "antiferromagnetic"}, "notes_on_the_results": {"notes": ["The anisotropy is not settled, since second variation couldn't be solved, and self-consistent runs alone aren't made for an order of so low a symmetry. The finest k-mesh has 48 points, with a smearing of 0.05 eV."]}, "run_times": {"this_calculation": ["r²SCAN single point with force-theorem magnetic anisotropy, stopped by an error (22 atoms, 36 k-points, spin-polarised): 23 s on 16 vCPUs (Intel Xeon).", "r²SCAN single point (22 atoms, 36 k-points, spin-polarised): 25 s on 4 vCPUs (AMD EPYC).", "r²SCAN single point (22 atoms, 48 k-points, spin-polarised): 19 s on 16 vCPUs (Intel Xeon).", "pymatgen, Ewald sums of magnetic dipoles: 1 s on 4 vCPUs (AMD EPYC).", "Together these used 13 vCPU-minutes."]}}